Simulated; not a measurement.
{"material": "amorphous La₆₆Hf₂₉Al₅ oxide", "family": "amorphous high-κ oxides", "design": {"base": "La", "second": "Hf", "second_percent": 29, "third": "Al", "third_percent": 5, "fourth": null, "fourth_percent": 0, "nitrogen": 0}, "nominal_atomic_percent": {"Al": 1.89, "Hf": 10.96, "La": 24.95, "O": 62.19}, "method": "One cell of this glass, which learned potentials quenched from the melt and DFT then relaxed. One cell's values scatter about the glass's. Springs kept the hot anions from pairing. So fast a quench leaves more disorder than a real glass has, and the composition may really crystallise or unmix. VASP then calculated the cells in r²SCAN+rVV10 at one k-point, without spin. A cell counts as relaxed if no force is over 0.15 eV/Å. A learned potential proposes how the ions follow a strain or a field, and directions in which it slides are pinned. That can leave one cell's modulus a fifth too high. The moduli are Voigt's averages, an upper bound. Neighbours are counted within 1.32 times the cation's usual distance to its three nearest anions, and their means are over the cations. The mean bond length averages each kind of bond's median. The formation energy is from the elements' crystals and molecules, whose runs had their own cutoff and k-meshes, with no correction. The electrons' responses are plain r²SCAN's. The spectrum is of independent electrons on a finer mesh, with the empty bands raised by HSE06's shift. Tauc's line is fitted where α is 30,000 to 200,000 per cm, and no gap is given where it ends well below the cells' lowest transitions. The index is at 633 nm, from ε∞ in a finite field, with that spectrum's dispersion.", "check_against_measurements": {"summary": "Against measurements on dense films and bulk glasses of oxides and oxynitrides, this method's mean error, and its root-mean-square error in a change, were: density 1% low and 5% (45 cases); Young's modulus 18% low and 21% (29 cases); index 1% high and 3% (34 cases); dielectric constant κ 3% low and 37% (76 cases); Tauc gap 13% low and 23% (31 cases, and 1 with no value). Over amorphous materials of all sorts, they were 1% high and 2% for 50 bond lengths, and 1% high and 13% for 53 coordination numbers. No formation energy or thermal conductivity was compared.", "properties": {"density": {"bar": "met", "least_change_taken_as_resolved": "12%"}, "Young's modulus": {"bar": "missed, with an error in a change of 21% (23% among films), against a bar of 11% and 64% for predicting no change", "least_change_taken_as_resolved": "26%"}, "refractive index": {"bar": "missed, with an error in a change of 4.1% among films, against a bar of 3.5% and 19% for predicting no change", "least_change_taken_as_resolved": "7%"}, "dielectric constant κ": {"bar": "missed, with an error in a change of 37% (45% among films), against a bar of 15% and 90% for predicting no change", "least_change_taken_as_resolved": "57%"}, "Tauc gap": {"bar": "missed, with an error in a change of 23%, against a bar of 9% and 39% for predicting no change", "least_change_taken_as_resolved": "26%"}, "mean bond length": {"bar": "missed, with an error in a change of 2.7% among films, against a bar of 2% and 22% for predicting no change", "least_change_taken_as_resolved": "4%"}, "mean coordination number": {"bar": "missed, with an error in a change of 13% (15% among films), against a bar of 10% and 69% for predicting no change", "least_change_taken_as_resolved": "17%"}}}, "known_limit": "In the comparison with measurements, five of nine films with much La or Zr had a calculated κ of 1.6 to 1.8 times the measured one, though two of LaLuO₃ had a third too little. So a rise in κ that comes from adding either may not be real.", "atoms_in_the_cell": {"Al": 2, "Hf": 11, "La": 24, "O": 61}, "density_g_per_cm3": 7.116, "youngs_modulus_gpa": 102.365, "mean_coordination": 6.514, "mean_bond_length_angstrom": 2.36, "formation_energy_ev_per_atom": -3.726, "static_dielectric_constant": 25.216, "refractive_index": 2.071, "tauc_gap_ev": 5.227, "bulk_modulus_gpa": 90.3, "shear_modulus_gpa": 39.039, "electronic_dielectric_constant": 4.161, "hse06_gap_between_levels_at_gamma_ev": 5.037, "failures": [], "structure_from_the_learned_potential": {"cubic_cell_side_angstrom": 11.428, "positions_angstrom": {"Al": [[7.402, 2.378, 4.618], [1.498, 3.134, 9.599]], "Hf": [[0.003, 1.936, 7.416], [2.281, 9.714, 0.433], [2.403, 9.593, 5.493], [8.462, 9.336, 2.659], [5.775, 0.055, 7.005], [4.674, 3.5, 8.442], [10.444, 3.732, 4.999], [10.387, 8.228, 0.312], [6.697, 5.912, 7.768], [4.982, 4.671, 5.435], [1.964, 4.389, 2.926]], "La": [[2.788, 1.626, 0.921], [0.37, 8.416, 8.523], [10.367, 4.982, 8.977], [5.12, 11.043, 3.433], [1.815, 6.063, 11.417], [5.767, 8.077, 5.486], [7.169, 5.978, 11.194], [5.658, 10.745, 11.188], [7.624, 5.808, 3.301], [9.518, 7.224, 6.005], [10.205, 3.786, 0.962], [2.797, 11.406, 8.679], [2.478, 1.747, 5.002], [1.973, 5.676, 6.765], [10.692, 0.074, 10.671], [7.906, 1.168, 1.507], [7.951, 1.893, 8.841], [8.936, 11.055, 5.992], [11.219, 0.408, 2.969], [4.46, 7.543, 2.238], [7.878, 9.128, 9.043], [0.302, 7.182, 3.37], [5.303, 3.412, 2.168], [4.214, 7.925, 9.047]], "O": [[3.682, 1.334, 2.999], [4.995, 10.317, 8.544], [3.621, 3.893, 4.116], [3.969, 9.886, 1.633], [4.525, 6.201, 6.821], [5.592, 5.161, 9.422], [7.999, 0.356, 10.632], [6.533, 1.527, 3.358], [9.886, 9.983, 1.272], [8.968, 3.585, 10.204], [6.591, 10.311, 5.527], [0.938, 3.703, 8.018], [3.911, 8.986, 4.383], [1.303, 7.927, 5.368], [11.112, 6.802, 10.458], [8.343, 6.336, 8.797], [5.429, 1.668, 8.401], [11.336, 1.876, 5.353], [7.288, 1.49, 6.129], [2.206, 6.629, 8.923], [10.209, 1.516, 1.064], [0.33, 5.263, 1.895], [3.08, 3.984, 1.286], [3.584, 3.616, 6.78], [6.274, 7.888, 7.811], [3.212, 3.057, 9.783], [9.967, 0.835, 8.129], [2.491, 6.417, 2.687], [9.993, 9.242, 10.073], [5.721, 5.772, 1.408], [0.855, 1.502, 9.534], [9.04, 2.72, 3.984], [11.217, 6.417, 7.314], [5.198, 6.191, 4.148], [6.212, 4.043, 7.106], [9.837, 5.558, 4.274], [9.744, 8.482, 4.031], [0.798, 8.283, 1.18], [6.311, 8.248, 10.633], [8.889, 7.388, 1.322], [3.403, 11.227, 10.909], [1.256, 9.934, 10.062], [0.921, 4.605, 4.784], [8.962, 11.108, 3.578], [1.55, 0.794, 6.993], [4.016, 0.026, 5.906], [1.148, 11.285, 1.119], [7.4, 6.273, 5.877], [3.274, 7.953, 11.275], [1.448, 10.906, 4.391], [1.09, 2.525, 2.76], [6.923, 10.466, 1.778], [7.552, 11.079, 7.93], [9.653, 9.145, 7.239], [6.522, 3.898, 4.364], [2.484, 9.302, 7.518], [7.921, 4.18, 1.506], [6.908, 8.154, 3.331], [9.935, 3.555, 6.9], [0.575, 4.094, 10.709], [5.499, 1.546, 0.715]]}}, "structure_relaxed_by_dft": {"cubic_cell_side_angstrom": 11.387, "positions_angstrom": {"Al": [[7.437, 2.358, 4.608], [1.508, 3.055, 9.501]], "Hf": [[0.056, 1.659, 7.423], [2.242, 9.709, 0.443], [2.185, 9.824, 5.584], [8.294, 9.46, 2.647], [5.743, 0.123, 7.019], [4.691, 3.523, 8.473], [10.45, 3.626, 5.095], [10.351, 8.014, 0.203], [6.735, 5.93, 7.715], [5.084, 4.664, 5.421], [1.964, 4.517, 2.984]], "La": [[2.757, 1.729, 0.852], [0.357, 8.456, 8.358], [10.388, 4.928, 8.917], [5.004, 11.043, 3.411], [1.91, 5.96, 11.252], [5.6, 8.098, 5.471], [7.297, 5.541, 11.109], [5.652, 10.796, 11.082], [7.664, 5.945, 3.253], [9.563, 7.164, 5.93], [10.288, 3.854, 1.131], [2.801, 11.258, 8.643], [2.518, 1.894, 4.987], [2.085, 5.559, 6.773], [10.576, 0.028, 10.673], [7.794, 1.41, 1.398], [7.95, 1.999, 8.697], [8.879, 11.018, 6.038], [11.182, 0.579, 2.994], [4.482, 7.516, 2.175], [7.828, 9.085, 9.041], [0.319, 7.371, 3.3], [5.274, 3.491, 2.246], [4.253, 7.862, 9.082]], "O": [[3.629, 1.505, 2.956], [4.986, 10.332, 8.538], [3.66, 3.947, 4.142], [3.9, 9.853, 1.667], [4.576, 6.162, 6.765], [5.586, 5.199, 9.369], [8.01, 0.445, 10.578], [6.49, 1.541, 3.389], [9.669, 9.697, 1.209], [8.788, 3.741, 10.191], [6.454, 10.337, 5.495], [0.997, 3.508, 7.881], [3.724, 9.088, 4.544], [0.778, 8.414, 5.378], [11.258, 6.781, 10.244], [8.392, 6.337, 8.728], [5.49, 1.713, 8.471], [0.04, 1.8, 5.377], [7.258, 1.521, 6.153], [2.427, 6.244, 8.941], [10.128, 1.547, 1.037], [0.435, 5.409, 1.879], [3.073, 4.147, 1.329], [3.65, 3.568, 6.777], [6.254, 7.882, 7.78], [3.208, 3.032, 9.789], [9.902, 0.764, 8.186], [2.476, 6.504, 3.085], [9.989, 9.155, 9.989], [5.829, 5.77, 1.412], [0.916, 1.396, 9.41], [9.131, 2.519, 4.055], [11.278, 6.332, 7.256], [5.263, 6.163, 4.104], [6.269, 4.026, 7.133], [9.86, 5.377, 4.266], [9.351, 8.07, 3.753], [0.755, 8.286, 1.145], [6.182, 8.469, 10.587], [9.016, 6.742, 0.94], [3.369, 11.219, 10.889], [1.3, 9.833, 9.995], [1.011, 4.39, 4.895], [9.026, 10.981, 3.673], [1.151, 0.005, 6.953], [3.882, 0.234, 6.096], [1.077, 11.276, 1.076], [7.394, 6.315, 5.832], [3.237, 7.902, 11.281], [1.631, 11.139, 4.185], [0.914, 2.718, 2.649], [6.833, 10.622, 1.774], [7.505, 11.049, 7.921], [9.544, 9.082, 7.152], [6.658, 3.929, 4.384], [2.613, 9.046, 7.51], [7.89, 3.95, 1.573], [6.654, 8.271, 3.179], [9.867, 3.356, 6.99], [0.553, 3.947, 10.652], [5.396, 1.735, 0.675]]}}, "run_times": ["melt and quench on the learned potential PET-MAD-S 1.6 (with VASP's single points, to correct its pressure), 6 runs (98 to 103 atoms): 11,442 to 23,332 s each on 4 vCPUs (AMD EPYC).", "r²SCAN+rVV10 relaxation in VASP, 6 runs (98 to 103 atoms): 944 to 6,730 s each on 16 vCPUs (AMD EPYC, Intel Xeon).", "r²SCAN response to a field in VASP, 4 runs (98 to 103 atoms): 3,233 to 5,608 s each on 16 vCPUs (AMD EPYC).", "r²SCAN+rVV10 force constants in VASP, 4 runs (98 to 103 atoms): 1,267 to 2,092 s each on 16 vCPUs (AMD EPYC).", "r²SCAN+rVV10 elastic constants in VASP, 6 runs (98 to 103 atoms): 1,986 to 5,369 s each on 16 vCPUs (AMD EPYC, Intel Xeon).", "HSE06 levels in VASP, 4 runs (98 to 103 atoms): 440 to 731 s each on 16 vCPUs (AMD EPYC, Intel Xeon).", "r²SCAN optical spectrum in VASP, 4 runs (98 to 103 atoms): 1,007 to 1,163 s each on 16 vCPUs (AMD EPYC, Intel Xeon)."]}